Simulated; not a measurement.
{"material": "amorphous As₂₂Ge₁₅Se₄₄Te₁₉", "family": "selector and phase-change alloys", "design": {"base": "Se", "second": "As", "second_percent": 22, "third": "Ge", "third_percent": 15, "fourth": "Te", "fourth_percent": 19}, "nominal_atomic_percent": {"As": 22.0, "Ge": 15.0, "Se": 44.0, "Te": 19.0}, "method": "One cell of this glass, which learned potentials quenched from the melt and DFT then relaxed. One cell's values scatter about the glass's. The melts were cooled under a load, which was chosen to bring six trial glasses near their measured densities. So fast a quench leaves more disorder than a real glass has, and the composition may really crystallise or unmix. VASP then calculated the cells in r²SCAN+rVV10 at one k-point, without spin. A cell counts as relaxed if no force is over 0.15 eV/Å. A learned potential proposes how the ions follow a strain or a field, and directions in which it slides are pinned. That can leave one cell's modulus a fifth too high. The moduli are Voigt's averages, an upper bound. Neighbours are counted within 0.4 Å of the sum of their covalent radii but not across four-membered rings, and their means are over the atoms. The mean bond length averages each kind of bond's median. The formation energy is from the elements' crystals and molecules, whose runs had their own cutoff and k-meshes, with no correction. The electrons' responses are plain r²SCAN's. The spectrum is of independent electrons on a finer mesh, with the empty bands raised by HSE06's shift. Tauc's line is fitted where α is 100,000 to 400,000 per cm. The index is at 1550 nm, from that spectrum alone. The index leaves out the defects' absorption, below the Tauc gap or under 0.25 eV in r²SCAN. A nearly gapless cell's index can be a fifth from the others'.", "check_against_measurements": {"summary": "Against measurements on chalcogenide films and glasses, this method's mean error, and its root-mean-square error in a change, were: density 3% low and 4% (32 cases, and 1 with no value); Young's modulus 14% low and 20% (32 cases); index 7% high and 11% (18 cases); dielectric constant κ 4% high and 24% (8 cases, and 2 with no value); Tauc gap 22% low and 29% (27 cases). Over amorphous materials of all sorts, they were 1% high and 2% for 50 bond lengths, and 1% high and 13% for 53 coordination numbers. Between like materials the Tauc gap did no better than predicting no change. There were too few cases to judge dielectric constant κ. No formation energy or thermal conductivity was compared.", "properties": {"density": {"bar": "met", "least_change_taken_as_resolved": "10%"}, "Young's modulus": {"bar": "missed, with an error in a change of 20%, against a bar of 13% and 44% for predicting no change", "least_change_taken_as_resolved": "22%"}, "refractive index": {"bar": "missed, with an error in a change of 11%, against a bar of 3.5% and 22% for predicting no change", "least_change_taken_as_resolved": "13%"}, "mean bond length": {"bar": "missed, with an error in a change of 2.7% among films, against a bar of 2% and 22% for predicting no change", "least_change_taken_as_resolved": "4%"}, "mean coordination number": {"bar": "missed, with an error in a change of 13% (15% among films), against a bar of 10% and 69% for predicting no change", "least_change_taken_as_resolved": "17%"}}, "failed": {"Tauc gap, between like materials": "an error in a change of 29%, against a bar of 9% and 24% for predicting no change"}}, "atoms_in_the_cell": {"As": 22, "Ge": 15, "Se": 44, "Te": 19}, "density_g_per_cm3": 4.596, "youngs_modulus_gpa": 15.226, "mean_coordination": 2.52, "mean_bond_length_angstrom": 2.469, "formation_energy_ev_per_atom": -0.058, "static_dielectric_constant": 11.646, "refractive_index": 2.98, "tauc_gap_ev": 1.083, "bulk_modulus_gpa": 13.853, "shear_modulus_gpa": 5.781, "electronic_dielectric_constant": 8.321, "hse06_gap_between_levels_at_gamma_ev": 1.119, "failures": [], "structure_from_the_learned_potential": {"cubic_cell_side_angstrom": 14.623, "positions_angstrom": {"As": [[12.174, 12.4, 0.366], [5.66, 12.185, 12.528], [9.234, 5.594, 10.32], [5.832, 3.29, 10.932], [9.298, 13.197, 4.107], [9.821, 0.413, 1.208], [5.825, 7.515, 6.506], [8.988, 13.642, 7.594], [6.101, 1.903, 8.861], [7.72, 4.843, 2.821], [10.845, 6.358, 8.58], [2.827, 9.156, 5.003], [14.107, 13.159, 4.405], [14.494, 0.307, 0.595], [2.804, 0.078, 3.045], [11.129, 3.039, 6.641], [13.162, 8.562, 10.202], [11.865, 0.267, 8.812], [9.792, 14.01, 9.922], [8.562, 11.159, 7.613], [7.562, 7.376, 9.655], [12.714, 11.747, 10.669]], "Ge": [[1.341, 0.276, 6.452], [10.618, 5.074, 5.408], [14.534, 9.867, 3.37], [1.934, 5.593, 13.124], [12.387, 9.054, 1.325], [7.377, 11.142, 9.779], [9.179, 1.748, 10.456], [8.997, 7.237, 1.274], [4.789, 1.549, 5.675], [5.207, 9.781, 7.42], [14.132, 4.716, 5.063], [6.559, 12.316, 1.256], [7.363, 0.005, 3.601], [11.803, 1.268, 13.109], [8.499, 8.45, 12.466]], "Se": [[9.24, 6.449, 6.748], [12.543, 6.465, 5.209], [3.079, 7.689, 13.439], [8.255, 5.135, 0.441], [9.95, 4.13, 3.339], [11.347, 6.93, 1.395], [6.533, 7.354, 11.839], [10.847, 0.255, 3.416], [8.884, 10.636, 11.566], [5.506, 13.2, 3.203], [14.531, 7.301, 8.638], [0.112, 8.682, 1.34], [10.923, 2.37, 0.422], [10.308, 6.995, 12.035], [12.187, 10.337, 3.352], [2.623, 3.957, 0.066], [14.56, 13.009, 6.78], [7.687, 1.45, 1.738], [11.801, 10.261, 13.988], [5.754, 6.249, 8.579], [11.315, 13.365, 6.99], [2.93, 10.317, 7.096], [6.433, 13.857, 14.083], [3.769, 2.233, 3.618], [14.486, 12.672, 14.319], [5.339, 9.901, 9.762], [11.328, 2.604, 11.188], [0.612, 0.76, 4.088], [8.254, 9.123, 0.106], [4.77, 3.251, 7.356], [2.245, 0.706, 0.765], [13.676, 13.838, 9.972], [7.133, 1.412, 5.47], [7.577, 2.143, 12.181], [1.255, 11.858, 3.44], [12.14, 4.287, 8.401], [0.505, 8.628, 5.299], [3.647, 6.941, 5.644], [6.526, 11.462, 6.347], [5.274, 10.393, 0.649], [7.833, 7.236, 3.337], [14.188, 1.456, 13.114], [12.906, 2.674, 5.037], [8.394, 2.994, 8.592]], "Te": [[0.722, 2.164, 8.172], [14.002, 5.927, 13.611], [1.082, 4.966, 3.019], [1.492, 4.398, 6.81], [2.168, 7.444, 9.748], [8.99, 11.594, 2.034], [13.923, 4.164, 1.091], [0.295, 10.339, 11.07], [3.069, 12.646, 12.425], [3.763, 1.916, 11.913], [10.826, 13.485, 12.937], [5.137, 4.536, 14.621], [3.739, 13.876, 6.367], [3.483, 0.241, 9.774], [2.964, 11.442, 0.374], [12.099, 10.314, 8.505], [4.568, 7.078, 0.808], [6.424, 13.512, 10.375], [2.501, 4.834, 10.689]]}}, "structure_relaxed_by_dft": {"cubic_cell_side_angstrom": 14.613, "positions_angstrom": {"As": [[12.135, 12.361, 0.482], [5.707, 11.965, 12.699], [9.31, 5.508, 10.164], [5.688, 3.121, 10.908], [9.243, 13.228, 4.139], [9.644, 0.431, 1.178], [6.143, 7.305, 6.253], [9.019, 13.642, 7.598], [5.943, 1.689, 8.893], [7.477, 5.471, 3.351], [10.994, 6.879, 8.969], [3.137, 8.961, 4.565], [14.048, 12.867, 4.635], [14.359, 0.325, 0.654], [2.589, 0.077, 3.117], [11.173, 3.7, 7.212], [13.385, 8.804, 10.093], [11.824, 0.553, 8.753], [9.946, 13.976, 9.911], [8.802, 11.127, 7.497], [7.541, 7.239, 9.496], [12.722, 12.061, 10.58]], "Ge": [[1.254, 0.201, 6.612], [10.583, 5.524, 5.691], [0.059, 9.754, 3.159], [2.018, 5.782, 12.964], [12.449, 8.929, 1.197], [7.622, 10.904, 9.668], [9.063, 1.606, 10.505], [9.002, 7.387, 1.291], [4.656, 1.465, 5.698], [5.496, 9.62, 7.099], [13.89, 4.615, 4.904], [6.454, 12.183, 1.446], [7.277, 0.029, 3.644], [11.714, 1.262, 13.116], [8.441, 8.101, 12.406]], "Se": [[9.62, 7.293, 6.946], [12.552, 6.564, 4.838], [3.295, 7.741, 13.525], [8.05, 5.239, 0.958], [9.371, 4.21, 4.134], [11.314, 6.845, 1.053], [6.414, 7.2, 11.642], [10.791, 0.227, 3.315], [9.347, 9.724, 10.9], [5.42, 13.214, 3.328], [0.332, 7.981, 8.448], [0.202, 8.711, 1.035], [10.892, 2.356, 0.47], [10.027, 6.335, 12.341], [12.299, 10.06, 3.315], [2.539, 3.944, 14.404], [14.58, 12.861, 7.019], [7.597, 1.563, 1.857], [11.674, 10.276, 14.017], [5.863, 6.012, 8.298], [11.323, 13.659, 6.858], [3.239, 10.128, 6.655], [6.326, 13.706, 14.247], [3.606, 2.198, 3.675], [14.441, 12.666, 14.431], [5.512, 9.819, 9.454], [11.146, 2.647, 11.229], [0.329, 0.546, 4.294], [8.081, 9.061, 14.533], [4.559, 3.073, 7.459], [2.095, 0.792, 0.848], [13.698, 14.167, 9.888], [6.999, 1.418, 5.52], [7.359, 1.84, 12.166], [1.278, 11.809, 3.398], [12.623, 5.175, 8.455], [0.845, 8.281, 4.864], [4.032, 6.766, 5.225], [6.813, 11.337, 6.121], [5.236, 10.186, 1.098], [8.189, 7.797, 3.491], [14.104, 1.346, 13.071], [12.495, 2.745, 5.44], [8.208, 2.646, 8.528]], "Te": [[0.673, 2.256, 8.141], [14.061, 6.25, 13.314], [0.767, 4.441, 2.801], [1.366, 4.368, 6.556], [2.467, 7.839, 9.785], [8.945, 11.594, 2.103], [13.768, 4.253, 0.592], [0.313, 10.717, 11.142], [3.157, 12.615, 12.371], [3.447, 1.956, 11.716], [10.766, 13.448, 13.027], [5.04, 4.553, 0.198], [3.639, 13.789, 6.337], [3.217, 14.354, 10.084], [2.958, 11.264, 0.746], [12.206, 10.52, 8.437], [4.14, 6.931, 1.178], [6.893, 13.16, 10.69], [2.583, 5.153, 10.51]]}}, "run_times": ["melt and quench on a learned NEP in LAMMPS, and an anneal on PET-MAD-S 1.6, 6 runs (100 atoms): 754 to 1,380 s each on 4 vCPUs (AMD EPYC).", "r²SCAN+rVV10 relaxation in VASP, 6 runs (100 atoms): 499 to 1,626 s each on 16 vCPUs (AMD EPYC).", "r²SCAN response to a field in VASP, 4 runs (100 atoms): 1,269 to 2,968 s each on 16 vCPUs (AMD EPYC, Intel Xeon).", "r²SCAN+rVV10 force constants in VASP, 4 runs (100 atoms): 505 to 606 s each on 16 vCPUs (AMD EPYC, Intel Xeon).", "r²SCAN+rVV10 elastic constants in VASP, 6 runs (100 atoms): 985 to 1,586 s each on 16 vCPUs (AMD EPYC, Intel Xeon).", "HSE06 levels in VASP, 4 runs (100 atoms): 171 to 206 s each on 16 vCPUs (AMD EPYC, Intel Xeon).", "r²SCAN optical spectrum in VASP, 4 runs (100 atoms): 473 to 703 s each on 16 vCPUs (AMD EPYC, Intel Xeon)."]}